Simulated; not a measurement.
{"formula": "Fe2CoZn", "space_group": "P4/mmm", "property": "relaxed structure and formation energy", "method": {"name": "r²SCAN", "program": "dft", "known_error": "On magnetic metals in our tests, it missed measured formation enthalpies by 0.08 eV per atom and volumes by 2% on average. Its competing phases and elements may have used any of our builds. Put on one zero, their energies agreed within 0.13 meV per atom in nine of ten, but about one magnetic run in fifty ended in another state."}, "notes": ["A learned potential took the relaxation's first steps, and DFT finished it. No distortion of lower symmetry was looked for, except any that an order of spins or orbitals brings, so the crystal may be unstable against one.", "The hull is built from a list of measured and predicted phases of these elements, in the same method. Most of those were relaxed by a learned potential and then loosely by DFT, which in a few left the potential's cell as it was.", "In our tests the cohesive energies of 22 transition metals missed by 0.4 eV per atom on average, and a compound carries its elements' errors in proportion.", "The states at the Fermi level are averaged over about 0.1 eV.", "Our list of phases has no other structure of this formula, so none was compared.", "r²SCAN puts the magnetic metals Cr, Fe and Co too low in energy beside many of their compounds, so one that has been made can seem unstable, most of all where that element is among its competing phases. In our tests, the formation energies of CoSb, Co₂P, Zr₂Co, HfCo₂, FeGe, FeSi and Cr₃Si lay about 0.1 to 0.2 eV per atom above measured ones, but those of Pt's alloys with Cr or Fe (CrPt₃, FePt, FePt₃ and Fe₃Pt) lay about as far below.", "r²SCAN can give a metal moments that are too large, or that the real one lacks, and can choose the wrong order."], "values": {"formation_energy_eV_per_atom": -0.043, "energy_above_hull_meV_per_atom": 88, "cohesive_energy_eV_per_atom": 3.93, "band_gap_eV": 0.0, "states_at_fermi_level_per_eV_per_atom": 0.42, "unenhanced_sommerfeld_coefficient_mJ_per_K2_per_mol_of_atoms": 1.0, "density_g_per_cm3": 8.27, "volume_Å3_per_atom": 11.84, "magnetic_order": "ferromagnetic", "kind_of_order_is_decided_in_this_method": true, "net_moment_μB_per_formula_unit": 6.99, "dimensions_of_bonding": 3, "is_polar": false, "nearest_neighbours_Å": {"Fe–Co": 2.55, "Fe–Zn": 2.55}, "neighbours": {"Fe": "4 Co at 2.55 Å, 4 Zn at 2.55 Å and 4 Fe at 2.59 Å [cuboctahedron]", "Co": "8 Fe at 2.55 Å and 4 Zn at 2.59 Å [cuboctahedron]", "Zn": "8 Fe at 2.55 Å and 4 Co at 2.59 Å [cuboctahedron]"}, "shortest_distances_of_other_pairs_Å": {"Co–Co": 3.54, "Zn–Zn": 3.54}, "lowest_mixture_of_other_formulas": [{"formula": "Fe5Co3", "space_group": "Im-3m", "share_of_atoms": 0.472, "formation_energy_eV_per_atom": -0.182, "structure_is_from": "the Materials Project"}, {"formula": "Fe4Zn9", "space_group": "I-43m", "share_of_atoms": 0.361, "formation_energy_eV_per_atom": -0.031, "structure_is_from": "the Materials Project"}, {"formula": "Fe9Co7", "space_group": "Pm-3m", "share_of_atoms": 0.167, "formation_energy_eV_per_atom": -0.205, "structure_is_from": "the Materials Project"}], "energy_above_that_mixture_meV_per_atom": 88}, "structure": {"cell": {"a": 3.656, "c": 3.544}, "sites": [["Fe", "2e", 0, 0.5, 0.5], ["Co", "1a", 0, 0, 0], ["Zn", "1c", 0.5, 0.5, 0]], "relaxed_in": "r²SCAN", "before_relaxation": {"source": "a calculated one from the Alexandria database", "space_group": "P4/mmm", "cell": {"a": 3.604, "c": 3.685}, "sites": [["Fe", "2e", 0, 0.5, 0.5], ["Co", "1a", 0, 0, 0], ["Zn", "1c", 0.5, 0.5, 0]]}}, "notes_on_the_results": {"notes": ["The formation energy is relative to ferromagnetic bcc Fe, ferromagnetic fcc Co (lower in r²SCAN than its usual form) and hcp Zn."]}, "run_times": {"relaxation_and_ground_state": ["The learned potential PET-OMat, first guess at the structure, which DFT may not use (4 atoms): 8 s on 4 vCPUs (Intel Xeon).", "r²SCAN single point, 12 runs: from 7 s (4 atoms, 896 k-points, light settings) to 73 s (8 atoms, 448 k-points, spin-polarised, light settings) on 4 vCPUs (Intel Xeon), summing to 5.3 min.", "r²SCAN single point, 4 runs (spin-polarised): from 6 s (8 atoms, 8×8×8 k-mesh, light settings) to 21 s (16 atoms, 500 k-points) on 16 vCPUs (AMD EPYC), summing to 50 s.", "r²SCAN relaxation (4 atoms, 700 k-points, spin-polarised, 6 steps): 13 s on 4 vCPUs (Intel Xeon).", "r²SCAN relaxation, 7 runs (spin-polarised): from 7 s (8 atoms, 384 k-points, 5 steps) to 63 s (16 atoms, 240 k-points, 10 steps) on 16 vCPUs, summing to 2.6 min.", "r²SCAN single point (4 atoms, 896 k-points, spin-polarised, light settings): 25 s on 4 vCPUs (Intel Xeon).", "r²SCAN single point with band energies (4 atoms, 4,212 k-points, bands at 397 k-points, spin-polarised): 8 s on 16 vCPUs (AMD EPYC).", "Together these used 82 vCPU-minutes."]}}